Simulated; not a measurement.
{"formula": "Fe(SCN)2", "space_group": "C2/m", "property": "band gap and magnetic moments under pressure", "method": {"name": "r²SCAN+rVV10, from cells of slightly less and more volume with the shape and atoms relaxed, at 0 K", "program": "dft", "known_error": "In our tests of r²SCAN on nine mostly stiff crystals without moments, the gap's dE/d ln V was on average 1.0 eV from the measured one and its dE/dP 7 meV per GPa, though a soft crystal's error per GPa can be many times that, and those tests say nothing of a magnet's slopes."}, "notes": ["Its molecules, chains or layers are only weakly bound to one another, so the modulus, and any slope per GPa, is rough.", "The remaining notes are on the crystal's structure and ground state.", "Without a U, the gap in r²SCAN+rVV10 of a compound with moments on an open d shell can be several times too narrow.", "r²SCAN+rVV10 can choose the wrong magnetic order, or give one to a crystal that really has none."], "caution": "Some of these results are doubtful; see the notes after them.", "structure": {"cell": {"a": 10.538, "b": 3.7, "c": 6.096, "beta": 104.9}, "sites": [["Fe", "2a", 0, 0, 0], ["C", "4i", 0.2387, 0, 0.7837], ["N", "4i", 0.1373, 0, 0.8283], ["S", "4i", 0.3826, 0, 0.7266]], "relaxed_in": "r²SCAN+rVV10", "starting_structure": "a measured one from the Crystallography Open Database"}, "values": {"gap_slope_with_pressure_meV_per_GPa": -31.4, "gap_slope_with_log_volume_eV": 0.68, "least_direct_gap_slope_with_log_volume_eV": 0.36, "log_moment_slope_with_log_volume": 0.05, "hydrostatic_bulk_modulus_GPa": 21.7}, "ground_state": {"method": "r²SCAN+rVV10", "program": "dft", "energy_above_hull_meV_per_atom": 365, "band_gap_eV": 0.78, "magnetic_order": "antiferromagnetic"}, "notes_on_the_results": {"notes": ["With 2% less and more volume (steps of 0.02 in ln V), and the shape and atoms relaxed, in the same magnetic order, the pressure changes by +0.48 and −0.39 GPa, which is a bulk modulus of 21.7 GPa. Each 1% of volume changes a by 0.08%, b by 0.28% and c by 0.65%, and the angles too.", "The r²SCAN+rVV10 gap changes by −14 meV when squeezed and by +13 meV when stretched, so dE/d ln V is 0.68 eV and dE/dP is −31.4 meV per GPa.", "The least direct gap changes by −7 meV when squeezed and by +7 meV when stretched, so its dE/d ln V is 0.36 eV and its dE/dP is −16.4 meV per GPa.", "The integral of the spin density's size, which is 0.55 μB per atom, changes by −0.10% when squeezed and by +0.09% when stretched, so d ln m/d ln V is 0.05.", "A slope of under 1 eV in the volume is within the method's error, so even its sign is unsure.", "The remaining notes are on the crystal's structure and ground state.", "In its magnetic order, a distortion shifts atoms by up to 0.01 Å, which is averaged out in the structure that is given."]}, "run_times": {"this_property": ["r²SCAN+rVV10 relaxation in a fixed cell, 9 runs (14 atoms, 210 k-points, spin-polarised): from 23 s (1 step) to 52 s (5 steps) on 16 vCPUs (AMD EPYC), summing to 5.8 min.", "r²SCAN+rVV10 single point with band energies, 3 runs (14 atoms, 210 k-points, spin-polarised): from 19 s (bands at 65 k-points) to 22 s (bands at 69 k-points) on 16 vCPUs (AMD EPYC), summing to 62 s.", "Together these used 1.8 vCPU-hours."]}}